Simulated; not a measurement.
{"series": "added Cl (3/2 for each (1×1) cell), on bare (100) faces of the class: group IV", "what_changes": "the material, and with it the slab's cell and thickness", "about": "These values are gathered from the members' own records, and the series may have further members that aren't given here. A pair of members is compared in the methods that have both. The methods disagree on it if two put it in opposite orders, each by more than any stated margin, and it's otherwise too close to tell if one is within that margin. Signs are counted likewise. A percentage is null where the mean size is within the margin. Agreement between methods doesn't show that they're right.", "quantities": [{"quantity": "the mean energy of 1/2 Cl₂(g) → Cl(surface), in eV", "methods_and_checks": ["r²SCAN+rVV10, on the lowest structures that a search on learned potentials and DFT's relaxations found. A mean or a change counts from the starting surface. RPBE, rev-vdW-DF2 and HSE06 are single points on the r²SCAN+rVV10 structures and lattice, and of those only rev-vdW-DF2 has dispersion. The cell keeps the untreated lattice, so a modified layer can be strained. Energies have no zero-point, thermal or spin–orbit terms, and none is a barrier. Against measurements, r²SCAN+rVV10 overbound atoms on metals by a mean 12% of their bonds (28% for halogens), where RPBE erred by 5%, and its shifts of levels were off by 38%. Both missed our marks. No binding energy was checked on a semiconductor."], "members": [{"member": "bare Ge(100), with buckled dimers (p(2×2)), at 9.4 per nm²", "note": "Back bonds broken in the cell: 6. Added atoms that lie beneath a neighbour: 0. Atoms other than H, N, O, S and halogens that lie over 1.2 Å from the starting places that they best match: 3 Ge (up to 5.6 Å; 1 lifted by over 1.5 Å, and at most 2.0). New bonds among the surface's own atoms: 4 Ge–Ge.", "r²SCAN+rVV10": -1.92, "RPBE": -1.38, "rev-vdW-DF2": -1.69, "HSE06": -1.67}, {"member": "bare Si(100), with buckled dimers (p(2×2)), at 10.2 per nm²", "note": "Back bonds broken in the cell: 5. Added atoms that lie beneath a neighbour: 0. Atoms other than H, N, O, S and halogens that lie over 1.2 Å from the starting places that they best match: 2 Si (up to 6.0 Å; 1 lifted by over 1.5 Å, and at most 3.4). New bonds among the surface's own atoms: 3 Si–Si.", "r²SCAN+rVV10": -2.38, "RPBE": -1.88, "rev-vdW-DF2": -2.18, "HSE06": -2.16}, {"member": "bare Si₀.₅Ge₀.₅(100), with buckled dimers (p(2×2)), at 9.8 per nm²", "note": "Back bonds broken in the cell: 12. Added atoms that lie beneath a neighbour: 0. Atoms other than H, N, O, S and halogens that lie over 1.2 Å from the starting places that they best match: 2 Ge (up to 4.1 Å) and 4 Si (up to 4.8 Å; 2 lifted by over 1.5 Å, and at most 2.8). New bonds among the surface's own atoms: 5 Ge–Ge, 1 Si–Si and 3 Ge–Si.", "r²SCAN+rVV10": -2.25, "RPBE": -1.72, "rev-vdW-DF2": -2.05, "HSE06": -2.01}], "agreement": {"margin": 0.03, "all methods": {"on_each_member's_sign": {"agree": 3, "disagree": 0}, "on_each_pair's_order": {"agree": 3, "disagree": 0}}, "RPBE against r²SCAN+rVV10": {"on_each_member's_sign": {"agree": 3, "disagree": 0}, "on_each_pair's_order": {"agree": 3, "disagree": 0}, "mean_difference": 0.523, "mean_absolute_difference_as_percent_of_the_mean_size": 24.0, "mean_absolute_difference_in_changes_between_members_as_percent_of_their_mean_size": 8.7}, "rev-vdW-DF2 against r²SCAN+rVV10": {"on_each_member's_sign": {"agree": 3, "disagree": 0}, "on_each_pair's_order": {"agree": 3, "disagree": 0}, "mean_difference": 0.21, "mean_absolute_difference_as_percent_of_the_mean_size": 9.6, "mean_absolute_difference_in_changes_between_members_as_percent_of_their_mean_size": 6.5}, "HSE06 against r²SCAN+rVV10": {"on_each_member's_sign": {"agree": 3, "disagree": 0}, "on_each_pair's_order": {"agree": 3, "disagree": 0}, "mean_difference": 0.237, "mean_absolute_difference_as_percent_of_the_mean_size": 10.8, "mean_absolute_difference_in_changes_between_members_as_percent_of_their_mean_size": 6.5}}}, {"quantity": "the rise of the vacuum level over the slab's inside, in eV", "methods_and_checks": ["r²SCAN+rVV10, on the lowest structures that a search on learned potentials and DFT's relaxations found. A mean or a change counts from the starting surface. RPBE, rev-vdW-DF2 and HSE06 are single points on the r²SCAN+rVV10 structures and lattice, and of those only rev-vdW-DF2 has dispersion. The cell keeps the untreated lattice, so a modified layer can be strained. Energies have no zero-point, thermal or spin–orbit terms, and none is a barrier. Against measurements, r²SCAN+rVV10 overbound atoms on metals by a mean 12% of their bonds (28% for halogens), where RPBE erred by 5%, and its shifts of levels were off by 38%. Both missed our marks. No binding energy was checked on a semiconductor. A rebuilt layer's shift of levels depends on the structure that its search ended in, which all the methods share. In 76 such layers a second search moved it by a mean 22% (0.24 eV) in r²SCAN+rVV10, and by up to 2 eV, with a change of sign. It moved 78 plain overlayers' shifts by a mean 4%, and seven of those by 0.05 to 0.5 eV."], "members": [{"member": "bare Ge(100), with buckled dimers (p(2×2)), at 9.4 per nm²", "r²SCAN+rVV10": 1.46, "RPBE": 1.49, "rev-vdW-DF2": 1.51, "HSE06": 1.6}, {"member": "bare Si(100), with buckled dimers (p(2×2)), at 10.2 per nm²", "r²SCAN+rVV10": 0.72, "RPBE": 0.73, "rev-vdW-DF2": 0.76, "HSE06": 0.83}, {"member": "bare Si₀.₅Ge₀.₅(100), with buckled dimers (p(2×2)), at 9.8 per nm²", "r²SCAN+rVV10": 0.32, "RPBE": 0.39, "rev-vdW-DF2": 0.41, "HSE06": 0.42}], "agreement": {"margin": 0.03, "all methods": {"on_each_member's_sign": {"agree": 3, "disagree": 0}, "on_each_pair's_order": {"agree": 3, "disagree": 0}}, "RPBE against r²SCAN+rVV10": {"on_each_member's_sign": {"agree": 3, "disagree": 0}, "on_each_pair's_order": {"agree": 3, "disagree": 0}, "mean_difference": 0.0367, "mean_absolute_difference_as_percent_of_the_mean_size": 4.4, "mean_absolute_difference_in_changes_between_members_as_percent_of_their_mean_size": 5.3}, "rev-vdW-DF2 against r²SCAN+rVV10": {"on_each_member's_sign": {"agree": 3, "disagree": 0}, "on_each_pair's_order": {"agree": 3, "disagree": 0}, "mean_difference": 0.06, "mean_absolute_difference_as_percent_of_the_mean_size": 7.2, "mean_absolute_difference_in_changes_between_members_as_percent_of_their_mean_size": 4.4}, "HSE06 against r²SCAN+rVV10": {"on_each_member's_sign": {"agree": 3, "disagree": 0}, "on_each_pair's_order": {"agree": 3, "disagree": 0}, "mean_difference": 0.117, "mean_absolute_difference_as_percent_of_the_mean_size": 14.0, "mean_absolute_difference_in_changes_between_members_as_percent_of_their_mean_size": 3.5}}}]}